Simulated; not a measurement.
{"formula": "Ti3NbV2(PO4)6", "space_group": "R3", "property": "band gap and magnetic moments under pressure", "method": {"name": "r²SCAN+U (U = 1.4 eV on Ti and 1 eV on V), from cells of slightly less and more volume with the shape and atoms relaxed, at 0 K", "program": "dft", "known_error": "In our tests of r²SCAN on nine mostly stiff crystals without moments, the gap's dE/d ln V was on average 1.0 eV from the measured one and its dE/dP 7 meV per GPa, though a soft crystal's error per GPa can be many times that, and those tests say nothing of a magnet's slopes."}, "notes": ["The remaining notes are on the crystal's structure and ground state.", "In our tests on oxides, the gap in r²SCAN with a U missed measured ones by 0.5 eV on average, and was about as often too wide as too narrow.", "r²SCAN+U can choose the wrong magnetic order, or give one to a crystal that really has none."], "caution": "The crystal's structure or ground state is in some doubt; see the notes after the results.", "structure": {"cell": {"a": 8.713, "c": 20.667}, "sites": [["Ti", "3a", 0, 0, 0], ["Ti", "3a", 0, 0, 0.2133], ["Ti", "3a", 0, 0, 0.4976], ["Nb", "3a", 0, 0, 0.7119], ["V", "3a", 0, 0, 0.3564], ["V", "3a", 0, 0, 0.8581], ["P", "9b", -0.0004, 0.7029, 0.6033], ["P", "9b", 0.0008, 0.294, 0.1062], ["O", "9b", 0.01, 0.8166, 0.6639], ["O", "9b", -0.001, 0.2002, 0.1679], ["O", "9b", 0.0215, 0.8327, 0.2816], ["O", "9b", 0.0126, 0.18, 0.7786], ["O", "9b", 0.1417, 0.4616, 0.7121], ["O", "9b", 0.1397, 0.6744, 0.2106], ["O", "9b", 0.1647, 0.6834, 0.5987], ["O", "9b", 0.1633, 0.4808, 0.0984]], "relaxed_in": "r²SCAN+U (U = 1.4 eV on Ti and 1 eV on V)", "starting_structure": "a calculated one from the Materials Project"}, "values": {"gap_slope_with_pressure_meV_per_GPa": -15.9, "gap_slope_with_log_volume_eV": 2.12, "least_direct_gap_slope_with_log_volume_eV": 2.16, "log_moment_slope_with_log_volume": 0.33, "hydrostatic_bulk_modulus_GPa": 134}, "ground_state": {"method": "r²SCAN+U", "program": "dft", "energy_above_hull_meV_per_atom": 23, "band_gap_eV": 0.63, "magnetic_order": "antiferromagnetic", "kind_of_order_is_decided_in_this_method": false}, "notes_on_the_results": {"notes": ["With 2% less and more volume (steps of 0.02 in ln V), and the shape and atoms relaxed, in the same magnetic order, the pressure changes by +2.79 and −2.55 GPa, which is a bulk modulus of 134 GPa. Each 1% of volume changes a by 0.26% and c by 0.49%.", "The r²SCAN+U gap changes by −40 meV when squeezed and by +45 meV when stretched, so dE/d ln V is 2.12 eV and dE/dP is −15.9 meV per GPa.", "The least direct gap changes by −40 meV when squeezed and by +46 meV when stretched, so its dE/d ln V is 2.16 eV and its dE/dP is −16.2 meV per GPa.", "The integral of the spin density's size, which is 0.25 μB per atom, changes by −0.70% when squeezed and by +0.62% when stretched, so d ln m/d ln V is 0.33.", "The remaining notes are on the crystal's structure and ground state.", "The magnetic order is undecided, since the states that were compared may fill their orbitals differently.", "The pattern of the opposed spins is in doubt, since the order that was lowest in rougher runs seems to lack a change of structure by which the ground state gained.", "Against the structure on which the magnetic orders were first compared, the lowest one's relaxation shifts atoms by up to 0.13 Å."]}, "run_times": {"this_property": ["r²SCAN+U relaxation in a fixed cell, 9 runs (72 atoms, 60 k-points, spin-polarised): from 9.3 min (2 steps) to 22 min (7 steps) on 16 vCPUs (AMD EPYC), summing to 2.6 h.", "r²SCAN+U single point with band energies, 3 runs (72 atoms, 60 k-points, bands at 49 k-points, spin-polarised): 4.9 to 5.2 min each on 16 vCPUs (AMD EPYC), summing to 15 min.", "Together these used 45 vCPU-hours."]}}